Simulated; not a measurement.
{"formula": "MgIn2Sn", "space_group": "P4/mmm", "property": "Mössbauer parameters", "of": {"nucleus": "119Sn"}, "method": {"name": "r²SCAN", "program": "dft", "known_error": "In our tests its isomer shifts missed 27 measured ones by 0.12 mm/s on average, and its splittings were typically a quarter off, and too large for tin(II)."}, "notes": ["The parameters are for atoms at rest. Velocities are for the γ ray of 23.87 keV. The splitting has the sign of eQVzz, for the excited level's tabulated quadrupole moment Q of −132 mb (Stone, IAEA, INDC(NDS)-0833, 2021).", "The isomer shift is against CaSnO₃ or SnO₂, from the density at the nucleus by a straight line that is fitted to the measured shifts of 27 sites. How well it ranks similar crystals hasn't been tested.", "Spin–orbit coupling is left out, which can move the gradients at and beside In and Sn. In our tests it moved some heavy elements' by next to nothing, and Bi's in Bi₂Se₃ by over half.", "The remaining notes are on the crystal's structure and ground state.", "r²SCAN puts grey tin, the reference for Sn, about 0.1 eV per atom too far below white tin, the metal (against the real difference in Mehl et al., arXiv:2010.07168). So a metal's formation energy can be about 0.1 eV too high for each Sn atom, as our fit to measured intermetallics also finds, with a wide scatter. That changes its energy above the hull only where elemental Sn is a competing phase."], "values": {"sites": {"Sn": {"isomer_shift_mm_per_s": 2.62, "quadrupole_splitting_mm_per_s": -0.97, "Vzz_1e21_V_per_m2": 11.7, "asymmetry": 0, "Vzz_axis": "along c"}}}, "structure": {"cell": {"a": 4.48, "c": 4.926}, "sites": [["Mg", "1a", 0, 0, 0], ["In", "2e", 0, 0.5, 0.5], ["Sn", "1c", 0.5, 0.5, 0]], "relaxed_in": "r²SCAN", "starting_structure": "a calculated one from the Alexandria database"}, "ground_state": {"method": "r²SCAN", "program": "dft", "energy_above_hull_meV_per_atom": 78, "magnetic_order": "none"}, "notes_on_the_results": {"notes": ["By Löwdin's projections, Sn's valence shell holds 1.62 s and 2.78 p electrons, of which the p orbital along the axis of Vzz holds 0.74 electrons, and the two across it 1.02 each on average. These counts move charge from anions to cations, so they compare only between sites with like neighbours, and to about 0.03 electron. In our tests such counts followed large changes of a gradient, but not always those of about 10%. In a few test crystals an s electron was worth about +3.6 mm/s of shift, and a p electron −0.4."]}, "run_times": {"this_property": ["r²SCAN single point with electric field gradients (4 atoms, 10,140 k-points): 16 s on 16 vCPUs (Intel Xeon).", "r²SCAN single point with electric field gradients (4 atoms, 3,888 k-points): 14 s on 4 vCPUs (AMD EPYC).", "r²SCAN single point (4 atoms, 2,000 k-points): 17 s on 4 vCPUs (Intel Xeon).", "Together these used 6.3 vCPU-minutes."]}}